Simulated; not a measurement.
{"formula": "Y3Al5O12", "space_group": "Ia-3d", "property": "a dopant's or impurity's charge states, levels and formation energy", "of": {"defect": "Zn on Al's site", "site": ["Al", "24d", 0.375, 0, 0.25]}, "series": ["Guests on Al's site in Y3Al5O12 (Ia-3d)", "Zn on Al's site in different crystals"], "results": {"r²SCAN": {"method": {"name": "r²SCAN supercell at one k-point, searched from several starting structures in PBEsol, corrected for its size, and set against HSE06's band edges, with the energies of the states that are stable or nearly so from a larger supercell of 160 atoms", "program": "VASP 6.6.1 for the supercells and the alignment of the band edges, and our DFT code for the host's permittivities, gap in HSE06 and competing phases, with our own scripts for the search, the relaxations and the size correction", "known_error": "As it's run here, 23 levels of single acceptors were 0.20 eV from measured ones on average, or 48% of their mean depth, and mostly too deep. It gave no value for 1 more, which may be the harder ones. The tests of the method as it's run here weren't blind: the calculation, and our rules for which values count, were refined after results on those cases had been seen, though nothing was fitted to them. With earlier builds and no larger supercell, a blind test missed our pass mark on 15 acceptors, whose depths were 0.20 eV from measured ones on average (75% of the mean depth), and mostly too large. Localised holes have come out as much as 0.8 eV too deep, which for Zn in Ga₂O₃ was 108% of the measured depth. Formation energies were checked only for 8 interstitial 3d metals in Si, and were 0.43 eV (16%) from measured ones on average, and mostly too low.", "formation_energies": "They are VASP's, all lowered by 0.09 eV, which is our DFT code's difference from it on single points at a charge of −1, each with its own elements. That is because VASP's PAW files here are lighter."}, "values": {"host_band_gap_in_HSE06_eV": 6.25, "stable_charges": null, "transition_levels": [{"charges": "+2/+1", "above_valence_band_eV": null, "below_conduction_band_eV": null}, {"charges": "+1/0", "above_valence_band_eV": null, "below_conduction_band_eV": null}, {"charges": "0/-1", "rests_on": "the carrier's orbital in the distorted cell without it, which avoids self-interaction", "above_valence_band_eV": 1.48, "below_conduction_band_eV": 4.78, "kind": "hole localised at the defect"}], "formation_energy_with_fermi_level_at_valence_band_top_eV": {"+2": 0.89, "+1": null, "0": 1.67, "-1": 3.15}, "formation_energy_with_fermi_level_in_mid_gap_eV": 0.02, "growth_for_these_energies": {"favours_the_defect": "most", "chemical_potentials_from_elements_at_0_K_eV": {"Zn": -2.19, "Al": -6.85}, "in_equilibrium_with": ["O₂ gas at 1000 K and 1 bar", "solid ZnAl₂O₄ from the Materials Project", "solid YAlO₃ from the Materials Project"]}, "unpaired_electrons": {"+2": 1, "0": 1, "-1": 0}}, "bader_charges": {"method": "Bader's partition of r²SCAN's density in our DFT code, on VASP's structures and spins, in units of e. They are usually much smaller than formal charges.", "by_the_cell's_charge": {"+2": {"guest": 1.27, "atom_that_it_replaces": 2.57, "nearest_neighbours": [{"element": "O", "count": 2, "mean_charge": -1.43, "in_the_perfect_crystal": -1.64}]}, "−1": {"guest": 1.28, "atom_that_it_replaces": 2.57, "nearest_neighbours": [{"element": "O", "count": 4, "mean_charge": -1.49, "in_the_perfect_crystal": -1.64}]}}}, "second_code": {"method": "Our DFT code repeated the stable states in r²SCAN as single points on VASP's structures and spins, with its own PAW files and its own energies of the elements. It then searched each for a lower electronic state, with the spin free and the atoms held. The structures, the band edges, any change in a larger supercell and any hydrogen-like estimate are taken from the first calculation, so those aren't checked. For a localised carrier only the closed shell at its structure was repeated, since its energy is taken from that.", "levels_above_valence_band": {"(0/−1)": {"VASP_eV": 1.48, "dft_eV": 1.46, "difference_as_percent_of_the_gap": -0.2}}, "formation_energy_from_the_elements_in_mid_gap": {"VASP_eV": 4.77, "dft_eV": 4.68, "difference_as_percent": -1.9}, "search_by_charge": {"+2": "It found no state more than 0.05 eV lower.", "−1": "It found no state more than 0.05 eV lower."}}}, "HSE06": {"method": {"name": "HSE06 supercell at one k-point, with the atoms relaxed from where r²SCAN left them after a search in PBEsol, and also from where the other hybrid did, and corrected for its size, with r²SCAN's changes of energy in a larger supercell of 160 atoms", "program": "Our DFT code, after the semilocal runs in VASP 6.6.1, with our own scripts for the search, the relaxations and the size correction", "known_error": "As it's run here, 22 levels of single acceptors were 0.12 eV from measured ones on average, or 29% of their mean depth. It gave no value for 2 more, which may be the harder ones. The tests of the method as it's run here weren't blind: the calculation, and our rules for which values count, were refined after results on those cases had been seen, though nothing was fitted to them. It usually binds a localised hole less deeply than the study in r²SCAN does."}, "values": {"host_band_gap_eV": 6.28, "stable_charges": [3, 2, -1], "further_charges_may_be_stable": true, "transition_levels": [{"charges": "+3/+2", "above_valence_band_eV": 0.13, "below_conduction_band_eV": 6.15}, {"charges": "+2/-1", "above_valence_band_eV": 0.83, "below_conduction_band_eV": 5.45}]}}, "DD-RSH-CAM": {"method": {"name": "DD-RSH-CAM supercell at one k-point, with the atoms relaxed from where r²SCAN left them after a search in PBEsol, and also from where the other hybrid did, and corrected for its size, with r²SCAN's changes of energy in a larger supercell of 160 atoms", "program": "Our DFT code, after the semilocal runs in VASP 6.6.1, with our own scripts for the search, the relaxations and the size correction", "known_error": "As it's run here, 20 levels of single acceptors were 0.53 eV from measured ones on average, or 122% of their mean depth, and mostly too deep. We count that as a miss. It gave no value for 4 more, which may be the harder ones. The tests of the method as it's run here weren't blind: the calculation, and our rules for which values count, were refined after results on those cases had been seen, though nothing was fitted to them. Localised holes have come out over 1 eV too deep, which for Li in MgO is over 150% of the measured depth."}, "values": {"host_band_gap_eV": 8.08, "stable_charges": [3, 2, 0, -1], "transition_levels": [{"charges": "+3/+2", "above_valence_band_eV": 1.43, "below_conduction_band_eV": 6.65}, {"charges": "+2/0", "above_valence_band_eV": 2.02, "below_conduction_band_eV": 6.06}, {"charges": "0/-1", "above_valence_band_eV": 2.15, "below_conduction_band_eV": 5.93}], "capture_of_a_carrier": {"charge_before": 0, "captures": "electron", "zero_phonon_line_eV": 5.93, "relaxation_energy_eV": 1.62, "mean_phonon_energy_meV": 58, "huang_rhys_factor": 28.0, "classical_barrier_to_nonradiative_capture_eV": 2.88, "emission_peak_if_radiative_eV": 4.31, "emission_width_at_300_K_eV": 0.8}, "further_charges_may_be_stable": true}}}, "formation_energy_from_the_elements_in_mid_gap": {"about": "The guest comes from its element at 0 K, and any atom that it replaces returns to its own, so no compound limits their chemical potentials. The Fermi level is in the middle of HSE06's gap, and each method has its own lowest charge there. The elements have r²SCAN's structures and magnetic orders in each method, but for weak moments and moves worth under 0.05 eV, and any change that r²SCAN found in a larger supercell is added in each. Unless it's noted otherwise, the r²SCAN and rev-vdW-DF2 values are VASP's, shifted by our DFT code's difference from it on single points in r²SCAN. The HSE06 value comes from the same code and supercells as its levels, with no dispersion forces. The rev-vdW-DF2 value comes from single points in VASP on r²SCAN's structures and spins, at each charge within 0.5 eV of the lowest in r²SCAN. HSE06's and rev-vdW-DF2's formation energies haven't been checked against measurements.", "r²SCAN": {"program": "VASP, shifted towards our DFT code", "charge": -1, "energy_eV": 4.68}, "HSE06": {"program": "our DFT code", "charge": -1, "energy_eV": 4.55, "by_charge_with_fermi_level_at_valence_band_top_eV": {"+3": 5.07, "+2": 5.2, "−1": 7.69}}, "rev-vdW-DF2": {"program": "VASP, shifted towards our DFT code", "charge": -1, "energy_eV": 4.57}, "agreement": {"on_the_sign": "they agree", "spread_eV": 0.13, "spread_as_percent_of_the_mean_size": 3}}, "explaining_quantities": {"about": "These are for the first supercell, and the charges that came out stable, except those whose energy is only an estimate. Each functional relaxes from the last one's structure, and stops once it's predicted to gain under 8 meV more (16 in r²SCAN, after its first step), so distances may be a few hundredths of an Å off its own minimum, or still the last one's. One k-point can split bonds that should be equal, by as much as 6% for a soft centre in a narrow gap, and so a splitting of that size doesn't show a real distortion. A guest's move off its site may be false too. Orbitals are Kohn–Sham ones at the supercell's one k-point, which misses the band edges, and count from that functional's own valence-band top with no correction for the cell's charge, so they aren't transition levels. The nearest atoms needn't all be bonded.", "host_band_edges_on_r²SCAN's_structure_with_the_mean_potentials_aligned": {"r²SCAN": {"valence_band_top_eV": 0.0, "conduction_band_bottom_eV": 5.12}, "HSE06": {"valence_band_top_eV": -0.83, "conduction_band_bottom_eV": 5.42}}, "host_static_permittivity_in_r²SCAN_principal_values": [11.2, 11.2, 11.2], "r²SCAN": {"moments_and_shares": "within VASP's atomic spheres", "nearest_atoms_of_the_replaced_atom_Å": {"O": [1.77, 1.77, 1.77, 1.77]}, "by_charge": {"+2": {"is_settled": false, "nearest_atoms_Å": {"O": [1.78, 1.8, 2.2, 2.26]}, "guest_off_its_site_Å": 0.99, "largest_move_of_a_host_atom_Å": 1.1, "the_cell's_moment_μB": 1, "moment_on_the_guest_μB": 0.0, "highest_filled_orbital": {"eV": 0.03, "percent_on_the_guest": 10}, "lowest_empty_orbital": {"eV": 1.13, "percent_on_the_guest": 0}}, "0": {"is_settled": false, "nearest_atoms_Å": {"O": [1.87, 1.87, 1.9, 1.9]}, "guest_off_its_site_Å": 0.02, "largest_move_of_a_host_atom_Å": 0.16, "percent_of_the_trapped_carrier_on_the_guest": 29}, "-1": {"is_settled": false, "no_atom_moved_in_this_functional": true, "nearest_atoms_Å": {"O": [1.92, 1.92, 1.92, 1.93]}, "guest_off_its_site_Å": 0.0, "largest_move_of_a_host_atom_Å": 0.17, "the_cell's_moment_μB": 0, "highest_filled_orbital": {"eV": 0.42, "percent_on_the_guest": 18}, "lowest_empty_orbital": {"eV": 5.44, "percent_on_the_guest": 0}}}}, "HSE06": {"moments_and_shares": "Hirshfeld's and Voronoi's, in our DFT code", "nearest_atoms_of_the_replaced_atom_Å": {"O": [1.77, 1.77, 1.77, 1.77]}, "by_charge": {"+3": {"nearest_atoms_Å": {"O": [1.78, 1.8, 2.01, 2.3]}, "guest_off_its_site_Å": 1.41, "largest_move_of_a_host_atom_Å": 0.92, "the_cell's_moment_μB": 2, "moment_on_the_guest_μB": 0.02, "highest_filled_orbital": {"eV": -0.01, "percent_on_the_guest": 3}, "lowest_empty_orbital": {"eV": 1.95, "percent_on_the_guest": 2}}, "+2": {"nearest_atoms_Å": {"O": [1.78, 1.79, 2.23, 2.25]}, "guest_off_its_site_Å": 1.02, "largest_move_of_a_host_atom_Å": 1.16, "the_cell's_moment_μB": 1, "moment_on_the_guest_μB": 0.0, "highest_filled_orbital": {"eV": 0.05, "percent_on_the_guest": 4}, "lowest_empty_orbital": {"eV": 2.96, "percent_on_the_guest": 0}}, "-1": {"nearest_atoms_Å": {"O": [1.93, 1.93, 1.93, 1.93]}, "guest_off_its_site_Å": 0.0, "largest_move_of_a_host_atom_Å": 0.18, "the_cell's_moment_μB": 0, "highest_filled_orbital": {"eV": 0.24, "percent_on_the_guest": 8}, "lowest_empty_orbital": {"eV": 6.63, "percent_on_the_guest": 0}}}}, "DD-RSH-CAM": {"moments_and_shares": "Hirshfeld's and Voronoi's, in our DFT code", "nearest_atoms_of_the_replaced_atom_Å": {"O": [1.76, 1.76, 1.76, 1.76]}, "by_charge": {"+3": {"nearest_atoms_Å": {"O": [1.79, 1.81, 1.99, 2.26]}, "guest_off_its_site_Å": 1.44, "largest_move_of_a_host_atom_Å": 0.93, "the_cell's_moment_μB": 2, "moment_on_the_guest_μB": 0.01, "highest_filled_orbital": {"eV": -0.02, "percent_on_the_guest": 2}, "lowest_empty_orbital": {"eV": 4.41, "percent_on_the_guest": 2}}, "+2": {"nearest_atoms_Å": {"O": [1.79, 1.8, 2.18, 2.24]}, "largest_move_of_a_host_atom_Å": 1.25, "the_cell's_moment_μB": 1, "moment_on_the_guest_μB": 0.0, "highest_filled_orbital": {"eV": 0.06, "percent_on_the_guest": 3}, "lowest_empty_orbital": {"eV": 5.58, "percent_on_the_guest": 0}}, "0": {"nearest_atoms_Å": {"O": [1.87, 1.91, 1.91, 2.06]}, "guest_off_its_site_Å": 0.2, "largest_move_of_a_host_atom_Å": 0.22, "the_cell's_moment_μB": 1, "moment_on_the_guest_μB": 0.01, "highest_filled_orbital": {"eV": 0.1, "percent_on_the_guest": 5}, "lowest_empty_orbital": {"eV": 4.41, "percent_on_the_guest": 2}}, "-1": {"nearest_atoms_Å": {"O": [1.93, 1.93, 1.93, 1.93]}, "guest_off_its_site_Å": 0.0, "largest_move_of_a_host_atom_Å": 0.18, "the_cell's_moment_μB": 0, "highest_filled_orbital": {"eV": 0.23, "percent_on_the_guest": 4}, "lowest_empty_orbital": {"eV": 8.44, "percent_on_the_guest": 0}}}}}, "structure": {"host": {"relaxed_in": "r²SCAN", "relaxed_by": "our DFT code", "cell": {"a": 12.01}, "sites": [["Y", "24c", 0.125, 0, 0.25], ["Al", "16a", 0, 0, 0], ["Al", "24d", 0.375, 0, 0.25], ["O", "96h", 0.0307, 0.0504, 0.649]], "starting_structure": "a measured one from the Crystallography Open Database"}, "defect_in_r²SCAN": {"supercell_vectors_Å": [[6.005, 6.005, -6.005], [6.005, 6.005, 6.005], [6.005, -6.005, -6.005]], "the_16_nearest_atoms_from_the_guest_by_charge_Å": {"+2, not settled": [["O", -1.53, -0.9, -0.12], ["O", 1.26, 1.2, 0.47], ["O", 0.53, 0.22, -2.12], ["O", 0.76, -1.29, 1.69], ["O", -0.59, 0.97, -1.97], ["Al", 1.48, 0.5, 2.21], ["O", -0.41, 0.8, 2.69], ["Al", 1.37, -2.54, 0.6], ["Y", -1.76, -1.1, 2.21], ["Y", 2.91, 0.55, -0.86], ["O", 2.5, -1.83, -0.6], ["O", 0.14, -3.16, -0.5], ["Al", -1.69, -2.59, -0.86], ["Y", -3.16, 0.4, -0.84], ["Al", -1.64, 1.94, 2.11], ["O", -1.06, 3.06, 0.86]], "0, not settled": [["O", 1.25, -0.62, -1.24], ["O", 1.25, 0.62, 1.24], ["O", -1.24, 1.27, -0.69], ["O", -1.24, -1.27, 0.69], ["Y", -2.98, 0.0, 0.0], ["Y", 3.06, 0.0, 0.0], ["O", -0.87, -2.62, -1.77], ["O", -0.87, 2.62, 1.77], ["O", 0.93, 1.78, -2.63], ["O", 0.93, -1.78, 2.64], ["Al", -1.51, -3.01, 0.01], ["Al", -1.51, 3.01, -0.01], ["Al", 1.53, 0.03, -3.03], ["Al", 1.53, -0.03, 3.03], ["O", -0.27, -0.36, -3.59], ["O", -0.27, 0.36, 3.6]], "-1, not settled": [["O", -1.25, 1.28, -0.69], ["O", 1.25, -0.69, -1.29], ["O", 1.25, 0.69, 1.29], ["O", -1.25, -1.29, 0.7], ["Y", -2.97, 0.0, 0.0], ["Y", 2.97, 0.0, 0.0], ["O", 0.91, 1.77, -2.63], ["O", -0.91, 2.63, 1.78], ["O", -0.91, -2.63, -1.77], ["O", 0.91, -1.77, 2.63], ["Al", -1.52, 3.01, -0.01], ["Al", 1.52, -0.02, -3.01], ["Al", -1.52, -3.01, 0.02], ["Al", 1.52, 0.02, 3.01], ["O", 0.28, 3.6, -0.38], ["O", -0.28, -0.38, -3.6]]}}}, "notes": {"on all the methods": ["Charges from +3 to −3 were calculated, in a supercell of 80 atoms whose images lie 10.4 Å apart. There, at one mean-value k-point, away from Γ, VASP relaxed 99 defect structures with PBEsol, and then, with r²SCAN, the best at each charge that the defect held. A relaxation stops, often at its first step in the second functional, once it is predicted to gain under 4 meV more in the first or 8 meV in the second (16 after its first step), and that gain is counted. One that runs out of steps may have up to 50 meV left. The size correction (after Kumagai and Oba) uses a static permittivity of 11.2. Of the structures in PBEsol, 44 began from random distortions on the reported site, at charges of +3, +2, +1, 0 and −1, and eleven of these came to no usable end. Where PBEsol left other forms near the best there, the lowest few were relaxed in r²SCAN too. Last, six in PBEsol began from the best structure of a nearby charge. That stage found no clearly lower state that is counted. Each of two sites of Al had its own search through the charges. The numbers here are for the site Al2, on which the defect costs least in r²SCAN, to within 0.05 eV, at a charge of 0.", "The levels on the other site are only for information, and are from r²SCAN's energies in the first supercell, counted from HSE06's valence-band top. On Al1 it costs 0.42 eV more in mid-gap, and has (0/−1) at 1.91 eV.", "Only the nearest neighbours are listed, so longer bonds may be left out.", "An element's sites are numbered in the order in which the structure lists them.", "Every value leaves out spin–orbit coupling, which in r²SCAN hardly changes the host's gap.", "The host was relaxed with its symmetry kept. On a coarser k-mesh that both codes took, VASP's gap with the supercell's PAW files differs from our DFT code's in HSE06 by +0.012 eV (+0.2%).", "DD-RSH-CAM's share of exact exchange comes from the electronic permittivity in r²SCAN, and wasn't made self-consistent. Fitted to the screening in the random-phase approximation on r²SCAN's bands, its inverse range is 1.45 Å⁻¹.", "The search can still miss a lower structure. In 91 settled defects of a random sample, twelve further random starting structures at each charge that they held lowered the least energy at some Fermi level by over 0.1 eV in 11, in r²SCAN's first supercell. The median of those falls was 0.4 eV (17% of the gap), and the largest 1.9 eV. Counting unstable charges too, 27 of 424 states fell by over 0.1 eV. This record's values include no such further random structures.", "To scale any error here, 0.1 eV is 1.6% of this crystal's gap in HSE06. The tests and other runs of ours that the methods' notes cite mostly used earlier builds of the programs."], "on r²SCAN": ["Aligned by the mean electrostatic potential, HSE06's valence-band top lies 0.83 eV below r²SCAN's, and its conduction-band bottom 0.31 eV above r²SCAN's, whose gap is 5.12 eV with the supercell's settings. Unless it is said below, a deep level stays put while those edges move, so its depth changes by that edge's shift.", "With r²SCAN, VASP also relaxed the states that are stable or nearly so in a larger supercell, of 160 atoms whose images lie 12.0 Å apart, and corrected them likewise. That changed their energies by +0.03 eV at +2, 0.00 eV at 0, 0.00 eV at 0 with the hole trapped, −0.02 eV at 0 with the hole trapped in another way and −0.03 eV at −1. The results include those changes, while the structures and the relaxation that follows a capture are the first cell's. Any other charge takes the change of the nearest one that was repeated without a trapped carrier. Counting from the valence-band top, the first cell alone gave (+2/0) unsettled at 0.40 eV; (0/−1) at 1.51 eV.", "The level (+1/0) isn't given: a further electron may well be held like the one before it, but this method can't show how deeply. At the level (0/−1) the hole is localised on and around one Zn (one with 4 O neighbours). Its energy is taken from the orbital that it empties, in the distorted cell with that orbital filled, since r²SCAN would spread it out, and moves with the valence-band top from r²SCAN to HSE06.", "At a charge of −1, it has 4 O at 1.92 Å, where Al had 4 O at 1.77 Å. At a charge of +2, with one unpaired electron and 88% of the atoms' spin on two O, it has 2 O at 1.79 Å, where Al had 4 O at 1.77 Å (of which 2 O are now 2.20 to 2.28 Å away), and lies 1.0 Å off the site, and one O atom has moved 1.1 Å off its site, and two O have formed a bond of 1.36 Å. At a charge of 0 the defect has the localised hole. 29% of its orbital is on one Zn, with 49% in all on two O nearby. The Zn's 4 bonds to O, of 1.92 Å, shorten by between 0.02 and 0.06 Å.", "The following capture's numbers are only for information, and aren't settled, since the carrier is loosely trapped, and in an earlier test in GaN such a one's emission came out 0.8 eV too low, or 23% of its gap. At a charge of 0 the defect can capture an electron from the conduction-band bottom, which frees 4.78 eV. The atoms then move, by 1.6 amu^½ Å in mass-weighted distance, and give 0.92 eV to phonons, so the emission peaks at 3.86 eV. Of that relaxation, 0.41 eV is the correction for the cell's size, mostly for the ions' polarisation beyond it. The motion and its forces are only those within the cell. By the forces that set off that motion, the phonons' mean energy is 69 meV, and so the Huang–Rhys factor is 13. That makes the band 0.59 eV wide at half its height in the cold, and 0.64 eV at 300 K. The two states' parabolas cross 4.0 eV up, which is the classical barrier to capture without light. Any error in HSE06's gap passes into these energies.", "These further numbers aren't settled. A state at a charge of +1 isn't counted, since this method can't put a further, loosely held hole on the same footing as the trapped first one. If it is counted, then by r²SCAN's own states, at +3, +2, +1, 0 and −1, without the trapped one, (+2/+1) lies 0.18 eV above the valence-band top, and (+1/0) lies 0.82 eV above the valence-band top.", "There is only a bound on the energy at a charge of +1, so the levels on either side aren't settled. By this method a hole also traps itself in the perfect crystal, by 0.66 eV, so no more than the rest of its depth binds it to the defect.", "These numbers aren't settled, and are only for information. The charges that came out stable are +2, 0 and −1. With the Fermi level at the valence-band top, the formation energy came out at 6.89 eV or less at a charge of +1. A bound isn't a run's energy, but that of the next charge with a weakly bound carrier added. Counted from the valence-band top, the runs put the level (+2/0) at 0.39 eV.", "O₂ is taken as no richer than at 1000 K and 1 bar, and all else is at 0 K. With the Fermi level less than 3.10 eV below the conduction-band bottom its energy is below zero, so it would form until it had pushed the Fermi level back.", "In GaN, two holes that spread as far over their neighbours as this one still came out about 0.2 eV too deep, or 6% of its gap, in the larger supercell. HSE06 often makes so wide a gap too narrow, by a few tenths of an eV or, in the widest, by over 2 eV, so levels may lie further from one edge or both than is given, and one just inside the true gap may be missed. The edges' error also passes into the formation energies of charged states, and of those with a shallow or localised carrier.", "At a charge of +2, some of the holes are in a bond between the host's own O atoms. In r²SCAN the lowest such bond that we found in the perfect crystal, calculated likewise, has its own level (+2/0) 0.23 eV above the valence-band top.", "The chemical potentials rest on energies at 0 K in r²SCAN, by our DFT code, of the elements, the host and any competing phases, each relaxed within its symmetry and searched for lower magnetic states in small cells. Those phases were picked from lists of known and predicted crystals by earlier calculations and learned potentials' estimates, so one may have been missed. Unmeasured cells that seem to be only the host with a little of the guest weren't counted.", "Between the charges +2 and −1 this Zn's Bader charge changes by only 0.01 e, so the carriers that make that difference probably lie mostly on the host's atoms."], "on HSE06": ["Our DFT code then relaxed the perfect cell and eight of the defect's structures in HSE06, on the same lattice. The perfect cell's atoms moved by up to 0.01 Å, which gained 0.02 eV, and the defect's structures were given the same moves beforehand. The valence-band top and the gap of 6.28 eV are HSE06's by our DFT code for the crystal's own cell, whose atoms were relaxed likewise, but on a k-mesh and with its symmetry kept. That widened the gap by 0.03 eV.", "At each structure's end our DFT code searched for a lower electronic state, with the net spin free. The atoms were held in that search, so it can miss a state that is lower only once they have moved. For the states that count it found none more than 0.03 eV lower.", "At a charge of +3 the defect was also relaxed from the structure and spin that it has in DD-RSH-CAM, which gave the state that counts, whose gain on relaxing is from there. At a charge of +1 the defect was also relaxed from the structure and spin that it has in DD-RSH-CAM, which gave the state that counts, whose gain on relaxing is from there.", "With r²SCAN, VASP also relaxed the states that are stable or nearly so in a larger supercell, of 160 atoms whose images lie 12.0 Å apart, and corrected them likewise. That changed their energies by +0.03 eV at +2, 0.00 eV at 0 and −0.03 eV at −1. HSE06 wasn't run in that cell, and its energies at those charges are given the same changes. Any other charge takes the change of the nearest one that was repeated without a trapped carrier. Where its own hole is spread and not trapped, that state takes the change of the one without it.", "As the Fermi level rises through the gap, the defect's charge goes from +3 to +2, then −1. (+3/+2) lies 0.13 eV above the valence-band top and 6.15 eV below the conduction-band bottom. (+2/−1) lies 0.83 eV above the valence-band top and 5.45 eV below the conduction-band bottom. It takes more than one electron at once (negative U), and there the charge +1 lies 0.38 eV higher and 0 lies 0.03 eV higher.", "Counting from the valence-band top, the study from r²SCAN's energies, in HSE06's gap of 6.25 eV on r²SCAN's structure, has (+2/0) unsettled at 0.39 eV; (0/−1) at 1.48 eV. That study's energy at a charge of 0 isn't plain r²SCAN's, whose self-interaction tends to spread a carrier. The trapped hole's energy is taken from its orbital, as calculated in the same structure without that carrier.", "At a charge of −1, it has 4 O at 1.93 Å, where Al had 4 O at 1.77 Å. At a charge of +2, with one unpaired electron and 91% of the atoms' spin on two O, it has 2 O at 1.78 Å, where Al had 4 O at 1.77 Å (of which 2 O are now 2.26 Å away), and lies 1.0 Å off the site, and one O atom has moved 1.2 Å off its site, and two O have formed a bond of 1.31 Å. At a charge of +3, with two unpaired electrons and 89% of the atoms' spin on two O, it has 3 O at 1.78 to 2.01 Å, where Al had 4 O at 1.77 Å (of which 2 O are now 2.40 to 2.61 Å away), and lies 1.4 Å off the site, and 2 O atoms have moved 0.9 Å off their sites, and two O have formed a bond of 1.19 Å.", "The defect's own relaxation in HSE06 gained 0.05 eV at +3, 0.09 eV at +2, 0.05 eV at +1, 0.13 eV at 0 and 0.01 eV at −1. With self-interaction taken out, the study in r²SCAN traps a hole 1.48 eV from the valence-band top, at a charge of 0. Methods can differ by half an eV or more on such a carrier, even on one structure.", "The following capture's numbers are only for information, and aren't settled, since one of its two states isn't counted as stable. At a charge of 0 the defect can capture an electron from the conduction-band bottom, which frees 5.48 eV. Of that relaxation, 0.43 eV is the correction for the cell's size, mostly for the ions' polarisation beyond it. The motion and its forces are only those within the cell. By the forces that set off that motion, the phonons' mean energy is 63 meV, and so the Huang–Rhys factor is 17. That makes the band 0.61 eV wide at half its height in the cold, and 0.66 eV at 300 K. The two states' parabolas cross 4.7 eV up, which is the classical barrier to capture without light. Any error in HSE06's gap passes into these energies. This capture is at the level (0/−1), 0.80 eV above the valence-band top and 5.48 eV below the conduction-band bottom. That isn't among the levels above, since the state at a charge of 0 misses being stable by 0.03 eV where it comes nearest. In that state, with one unpaired electron and 50% of the atoms' spin on one O, it has 4 O at 1.87 to 1.97 Å, where Al had 4 O at 1.77 Å.", "That near the valence-band top, and at so high a charge, (+3/+2) may not lie in the gap at all, given the error of the correction for the cell's size.", "These further numbers aren't settled. Another state at a charge of +1 isn't counted, since a carrier is held only weakly or loosely, and a distortion that wasn't calculated might trap it. If it is counted, then by HSE06's own states, at +3, +2, +1, 0 and −1, the uncounted state at a charge of +1 misses being stable by 0.43 eV.", "HSE06 often makes so wide a gap too narrow, by a few tenths of an eV or, in the widest, by over 2 eV, so levels may lie further from one edge or both than is given, and one just inside the true gap may be missed.", "The search can miss holes that are trapped on separate anions, and the hybrid was given a further start for them only where its notes say so, on one choice of atoms. So a state with several holes may lie lower than any here, by some tenths of an eV or more, which would move or add levels on the valence band's side.", "At a charge of +3 or +2, some of the holes are in a bond between the host's own O atoms. In HSE06 the lowest such bond that we found in the perfect crystal, calculated likewise, has its own level (+2/0) 0.34 eV above the valence-band top. To move two of the defect's holes into one far away would cost 0.60 eV at +3 (by that bond's energy in the first supercell) and 1.00 eV at +2."], "on DD-RSH-CAM": ["Our DFT code then relaxed the perfect cell and seven of the defect's structures in DD-RSH-CAM, on the same lattice. The perfect cell's atoms moved by up to 0.02 Å, which gained 0.08 eV, and the defect's structures were given the same moves beforehand. The valence-band top and the gap of 8.08 eV are DD-RSH-CAM's by our DFT code for the crystal's own cell, whose atoms were relaxed likewise, but on a k-mesh and with its symmetry kept. That widened the gap by 0.01 eV. DD-RSH-CAM's share of exact exchange falls from 100% at short range to 29% at long range, which is the inverse of the crystal's electronic permittivity, and is half way between at 0.3 Å.", "At each structure's end our DFT code searched for a lower electronic state, with the net spin free. The atoms were held in that search, so it can miss a state that is lower only once they have moved. At a charge of +3 the state that counts is that search's, with two unpaired electrons, and lies 1.23 eV below the state with no net spin from which the search began, which is part of its gain on relaxing.", "At a charge of +3 the defect was also relaxed from the structure and spin that it has in HSE06, which gave no clearly lower state that it holds tightly.", "With r²SCAN, VASP also relaxed the states that are stable or nearly so in a larger supercell, of 160 atoms whose images lie 12.0 Å apart, and corrected them likewise. That changed their energies by +0.03 eV at +2, 0.00 eV at 0 and −0.03 eV at −1. DD-RSH-CAM wasn't run in that cell, and its energies at those charges are given the same changes. Any other charge takes the change of the nearest one that was repeated without a trapped carrier. Where its own hole is spread and not trapped, that state takes the change of the one without it.", "As the Fermi level rises through the gap, the defect's charge goes from +3 to +2, then 0, then −1. (+3/+2) lies 1.43 eV above the valence-band top and 6.65 eV below the conduction-band bottom. (+2/0) lies 2.02 eV above the valence-band top and 6.06 eV below the conduction-band bottom. It takes more than one electron at once (negative U), and there the charge +1 lies 0.19 eV higher. (0/−1) lies 2.15 eV above the valence-band top and 5.93 eV below the conduction-band bottom.", "Counting from the valence-band top, the study from r²SCAN's energies, in HSE06's gap of 6.3 eV, has (+2/0) unsettled at 0.39 eV; (0/−1) at 1.48 eV. That puts (0/−1) 4.78 eV below HSE06's conduction-band bottom. That study's energy at a charge of 0 isn't plain r²SCAN's, whose self-interaction tends to spread a carrier. The trapped hole's energy is taken from its orbital, as calculated in the same structure without that carrier.", "At a charge of −1, it has 4 O at 1.93 Å, where Al had 4 O at 1.76 Å. At a charge of 0, with one unpaired electron and 83% of the atoms' spin on one O, it has 4 O at 1.87 to 2.06 Å, where Al had 4 O at 1.76 Å. At a charge of +2, with one unpaired electron and 95% of the atoms' spin on two O, it has 3 O at 1.79 to 2.18 Å, where Al had 4 O at 1.76 Å (of which 2 O are now 2.24 to 2.27 Å away), and lies 1.1 Å off the site, and one O atom has moved 1.3 Å off its site, and two O have formed a bond of 1.29 Å. At a charge of +3, with two unpaired electrons and 93% of the atoms' spin on two O, it has 3 O at 1.79 to 1.99 Å, where Al had 4 O at 1.76 Å (of which 2 O are now 2.41 to 2.62 Å away), and lies 1.4 Å off the site, and 2 O atoms have moved 0.9 Å off their sites, and two O have formed a bond of 1.17 Å.", "The defect's own relaxation in DD-RSH-CAM gained 2.79 eV at +3, 0.20 eV at +2, 1.11 eV at +1, 0.71 eV at 0 and 0.03 eV at −1. With self-interaction taken out, the study in r²SCAN traps a hole 1.48 eV from the valence-band top, at a charge of 0. Methods can differ by half an eV or more on such a carrier, even on one structure.", "At a charge of 0 the defect can capture an electron from the conduction-band bottom, which frees 5.93 eV. The atoms then move, by 2.9 amu^½ Å in mass-weighted distance, and give 1.62 eV to phonons, so the emission peaks at 4.31 eV. Of that relaxation, 0.43 eV is the correction for the cell's size, mostly for the ions' polarisation beyond it. The motion and its forces are only those within the cell. By the forces that set off that motion, the phonons' mean energy is 58 meV, and so the Huang–Rhys factor is 28. That makes the band 0.72 eV wide at half its height in the cold, and 0.80 eV at 300 K. The two states' parabolas cross 2.9 eV up, which is the classical barrier to capture without light. Any error in DD-RSH-CAM's gap passes into these energies. Stiff modes rule the phonons' mean energy, so the Huang–Rhys factor is a lower bound. This hybrid's light, as it's calculated here, wasn't checked against measurement.", "In the study in r²SCAN, the last hole at a charge of +2 is bound hardly more deeply, if at all, than one that traps itself in the perfect crystal, which gains 0.66 eV with its self-interaction avoided. So it may belong or pass to the host, and that charge may not be stable. In our tests on oxides of Zn, Cd or main-group metals, DD-RSH-CAM's gap was usually wider than the measured one, in nine of them by 0.7 eV on average. So this gap may be too wide, and levels may lie nearer one edge or both than is given.", "The search didn't go past a charge of +3, at which two O are bonded to each other. Such a state can often take a further hole, so a higher charge may be stable.", "The search can miss holes that are trapped on separate anions, and the hybrid was given a further start for them only where its notes say so, on one choice of atoms. So a state with several holes may lie lower than any here, by some tenths of an eV or more, which would move or add levels on the valence band's side.", "At a charge of +3 or +2, some of the holes are in a bond between the host's own O atoms. In DD-RSH-CAM the lowest such bond that we found in the perfect crystal, calculated likewise, has its own level (+2/0) 1.56 eV above the valence-band top. To move two of the defect's holes into one far away would cost 0.47 eV at +3 (by that bond's energy in the first supercell) and 0.91 eV at +2."]}, "run_times": ["HSE06 single point, with a search for lower states, in our DFT code, 2 runs (80 atoms): 205 to 266 s each on 8 vCPUs (AMD EPYC, Intel Xeon).", "HSE06 relaxation, with a search for lower states, in our DFT code, 9 runs (80 atoms): 130 to 4,869 s each on 8 vCPUs (AMD EPYC, Intel Xeon).", "HSE06 band edges of the host in our DFT code (80 atoms): 66 s on 16 vCPUs (AMD EPYC).", "HSE06 relaxation of the host's own cell in our DFT code (80 atoms): 94 s on 8 vCPUs (AMD EPYC).", "HSE06 band edges of the host in our DFT code (80 atoms): 434 s on 8 vCPUs (Intel Xeon).", "DD-RSH-CAM single point, with a search for lower states, in our DFT code, 2 runs (80 atoms): 160 to 325 s each on 8 vCPUs (AMD EPYC).", "DD-RSH-CAM relaxation, with a search for lower states, in our DFT code, 8 runs (80 atoms): 237 to 5,799 s each on 8 vCPUs (AMD EPYC, Intel Xeon).", "DD-RSH-CAM band edges of the host in our DFT code (80 atoms): 80 s on 16 vCPUs (AMD EPYC).", "DD-RSH-CAM relaxation of the host's own cell in our DFT code (80 atoms): 570 s on 8 vCPUs (Intel Xeon).", "DD-RSH-CAM band edges of the host in our DFT code (80 atoms): 540 s on 8 vCPUs (Intel Xeon).", "HSE06 single point of a reference in our DFT code, 2 runs (1 to 2 atoms): 11 to 28 s each on 8 vCPUs (AMD EPYC).", "r²SCAN single point, with a search for lower states, in our DFT code, 4 runs (80 atoms): 51 to 117 s each on 8 vCPUs (Intel Xeon).", "r²SCAN single point of a reference in our DFT code, 2 runs (1 to 2 atoms): 3 to 6 s each on 8 vCPUs (AMD EPYC)."]}